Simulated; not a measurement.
{"formula": "CdGeAs2", "space_group": "I-42d", "property": "point defect", "of": {"defect": "Ge on Cd's site"}, "method": {"name": "HSE06 supercell at one k-point, with the atoms held where r²SCAN+rVV10 left them after a search in PBEsol, and corrected for its size", "program": "VASP 6.6.1, with our DFT code for the band gap and the permittivities, and pydefect 0.10.1 for the correction", "known_error": "This sort of defect wasn't checked systematically, but donors' levels deeper than 0.1 eV were 0.3 eV from measured ones on average, and anion vacancies' 0.5 eV."}, "notes": ["A shallow level's depth isn't the hybrid's own, since the model takes its mass and permittivity from the study in r²SCAN."], "caution": "Some of these results are doubtful; see the notes after them.", "values": {"host_band_gap_eV": 0.52, "stable_charges": [2, 1, 0], "transition_levels": [{"charges": "+2/+1", "above_valence_band_eV": 0.51, "below_conduction_band_eV": 0.01, "kind": "shallow donor"}, {"charges": "+1/0", "above_valence_band_eV": 0.52, "below_conduction_band_eV": 0.0, "kind": "shallow donor"}]}, "structure": {"cell": {"a": 5.957, "c": 11.236}, "sites": [["Cd", "4a", 0, 0, 0], ["Ge", "4b", 0, 0, 0.5], ["As", "8d", 0.2784, 0.25, 0.125]], "relaxed_in": "r²SCAN+rVV10", "starting_structure": "a calculated one from the Materials Project"}, "ground_state": {"method": "r²SCAN+rVV10", "program": "our DFT code", "energy_above_hull_meV_per_atom": 0, "magnetic_order": "none"}, "notes_on_the_results": {"notes": ["Charges from +2 to −2 were calculated, in a supercell of 48 atoms whose images lie 11.0 Å apart. There, at one mean-value k-point, away from Γ, VASP relaxed 16 defect structures with PBEsol, and then, with r²SCAN+rVV10, the best at each charge that the defect held. A relaxation stops, often at its first step in the second functional, once it is predicted to gain under 4 meV more in the first or 8 meV in the second, and that gain is counted. One that runs out of steps may have up to 50 meV left. The size correction (after Kumagai and Oba) uses a static permittivity of 15.2 to 15.7 by axis, from our DFT code's perturbation theory with r²SCAN. That functional gives this crystal a direct gap of only 0.18 eV, so the permittivity is a rough one, from a coarse k-mesh that avoids the points of high symmetry.", "VASP then ran HSE06 on three of the defect's structures and on the perfect cell, with the atoms held. Those are the states that were stable in r²SCAN or might become so, and the hybrid hasn't tested any other charge. The valence-band top is the perfect cell's highest level, moved by r²SCAN's step from its k-point to the true top, and the gap of 0.5 eV is HSE06's by our DFT code.", "As the Fermi level rises through the gap, the defect's charge goes from +2 to +1, then 0. (+2/+1) is shallow: no deeper state of its electron was found, and a hydrogen-like model with a calculated band mass of 0.055 free-electron masses binds it by roughly 0.013 eV. (+1/0) is shallow: no deeper state of its electron was found, and a hydrogen-like model with a calculated band mass of 0.055 free-electron masses binds it by under 0.01 eV. No negative state was found to be stable in the gap.", "Counting from the valence-band top, the study from r²SCAN+rVV10's energies, in the same gap, has (+2/+1) at 0.39 eV; (+1/0) not settled.", "At a charge of +2, it has 4 As at 2.52 Å, where Cd had 4 As at 2.63 Å.", "Places off the site weren't searched at a charge of +2, and so small an ion may lie lower at one. With so narrow a gap in r²SCAN the bands are far from parabolic, so the band mass is rough, and so is a shallow level's depth. Only the nearest neighbours are listed, so longer bonds may be left out.", "The remaining notes are on the crystal's structure and ground state.", "In r²SCAN+rVV10, a gap as narrow as this crystal's is often half the real one, or less."]}, "run_times": {"this_property": ["Our DFT code, r²SCAN single point, 2 runs (8 atoms): 5 s (75 k-points) and 8 s (200 k-points) on 4 vCPUs (AMD EPYC).", "Our DFT code, r²SCAN single point with band energies, 4 runs (8 atoms): from 6 s (147 k-points, bands at 3 k-points) to 13 s (5×5×5 k-mesh, bands at 4 k-points) on 4 vCPUs (AMD EPYC), summing to 39 s.", "Our DFT code, HSE06 single point (8 atoms, 75 k-points): 23 s on 16 vCPUs (AMD EPYC).", "Our DFT code, HSE06 single point with band energies (8 atoms, 75 k-points, bands at 3 k-points): 57 s on 16 vCPUs (AMD EPYC).", "Our DFT code, r²SCAN DFPT permittivity and Born charges with their ground state (8 atoms, 75 k-points): 13 min on 4 vCPUs (AMD EPYC).", "Our DFT code, r²SCAN DFPT Γ-point phonons with their ground state (8 atoms, 75 k-points): 9.9 min on 16 vCPUs (AMD EPYC).", "pydefect, finite-size charge corrections, 18 runs: 2 to 3 s each on 4 vCPUs, summing to 41 s.", "Its runs, timed or not, include those on the perfect crystal, and the semilocal search for the defect's structures."]}}